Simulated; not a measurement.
{"material": "amorphous C₇₈H₂₂ at 2.332 g/cm³", "nominal_atomic_percent": {"C": 78.0, "H": 22.0}, "how_its_cells_were_made": "Learned potentials (NEPs) cooled 6 melts of about 118 atoms (starting temperature 4000 K) at 35 to 560 K/ps, at the stated density. Of several coolings of each, the amorphous one of lowest energy was annealed by the learned potential PET-MAD. The amorphous ones were 6 from NEP89. VASP, in r²SCAN+rVV10 without spin, then relaxed each glass's atoms at 0 K. Springs hindered gas molecules from forming while it was hot. The density is an input. So fast a quench leaves far more dangling bonds than a real film has, and the composition may really crystallise or unmix.", "cell": "Number 1 of 6. One cell's values scatter about the glass's.", "atoms_in_the_cell": {"C": 92, "H": 26}, "structure": {"method": "A learned potential's quench, last relaxed in r²SCAN+rVV10 by our DFT code.", "cubic_cell_side_angstrom": 9.304, "positions_angstrom": {"C": [[6.3, 1.66, 2.82], [5.31, 8.59, 7.66], [0.44, 5.08, 6.96], [1.11, 4.89, 3.13], [2.46, 3.63, 7.79], [5.8, 9.09, 6.35], [8.3, 6.62, 0.97], [7.3, 7.17, 4.25], [1.64, 0.21, 4.89], [2.94, 4.03, 9.2], [3.15, 1.78, 9.26], [3.74, 7.06, 6.79], [1.42, 3.45, 2.95], [2.91, 8.34, 3.23], [0.19, 0.14, 1.76], [8.19, 3.19, 8.89], [7.21, 5.77, 4.44], [6.96, 0.71, 8.65], [4.7, 2.75, 6.24], [1.7, 8.51, 3.81], [7.56, 3.41, 6.58], [1.39, 1.42, 7.48], [0.58, 2.57, 2.36], [0.93, 1.19, 2.13], [7.63, 7.96, 0.88], [1.46, 6.3, 7.2], [5.9, 5.12, 4.3], [8.29, 2.51, 7.49], [2.73, 2.05, 7.83], [4.72, 0.39, 4.23], [0.75, 6.63, 4.97], [6.06, 9.0, 8.8], [4.18, 6.22, 2.56], [1.35, 5.32, 4.56], [2.66, 8.73, 0.34], [7.97, 2.33, 4.43], [3.41, 4.61, 7.12], [5.75, 6.21, 7.87], [4.2, 0.79, 1.86], [6.13, 8.11, 0.69], [4.92, 7.19, 7.51], [2.71, 3.06, 3.54], [3.37, 7.3, 2.32], [1.06, 3.75, 7.32], [1.08, 7.4, 6.21], [5.19, 1.82, 1.84], [1.29, 9.22, 7.4], [2.92, 7.52, 1.01], [6.61, 5.01, 1.76], [2.45, 6.44, 0.28], [0.08, 8.41, 6.86], [7.13, 1.1, 4.88], [1.81, 8.39, 8.55], [0.48, 2.46, 7.32], [8.01, 0.03, 1.52], [2.92, 5.95, 6.96], [5.26, 2.69, 5.01], [8.1, 2.35, 0.68], [6.06, 3.85, 4.69], [4.11, 1.68, 7.17], [0.13, 5.3, 5.41], [8.39, 5.28, 7.75], [8.25, 4.55, 9.04], [4.65, 8.96, 5.43], [5.74, 1.47, 4.23], [5.84, 4.96, 7.22], [3.65, 2.97, 0.43], [6.85, 0.73, 6.26], [7.49, 3.56, 5.12], [7.36, 1.29, 7.41], [2.01, 8.65, 6.09], [7.7, 1.07, 0.49], [7.2, 0.4, 2.72], [4.22, 5.28, 1.48], [7.64, 0.05, 3.93], [8.15, 4.9, 4.88], [8.31, 8.06, 4.08], [1.65, 6.97, 8.53], [8.47, 2.72, 2.03], [3.1, 5.23, 0.54], [4.26, 0.21, 6.95], [3.98, 0.08, 3.12], [0.45, 7.57, 3.84], [5.29, 4.37, 1.42], [3.32, 0.63, 0.69], [7.73, 5.38, 0.82], [4.69, 4.15, 6.87], [7.16, 4.61, 7.14], [4.85, 3.03, 1.19], [7.59, 2.44, 2.99], [4.64, 5.86, 3.97], [3.46, 8.39, 6.22]], "H": [[0.72, 8.53, 1.58], [6.36, 5.97, 2.2], [1.96, 0.98, 2.27], [9.04, 2.19, 4.59], [0.4, 7.04, 2.9], [0.66, 0.66, 5.0], [2.36, 1.01, 4.8], [6.32, 7.62, 4.19], [6.61, 6.48, 8.45], [0.09, 5.09, 2.83], [9.3, 6.7, 0.55], [8.68, 8.04, 7.6], [3.49, 3.77, 3.28], [1.75, 5.46, 2.46], [5.7, 8.57, 1.58], [8.05, 8.14, 9.18], [8.82, 8.94, 6.11], [3.84, 5.28, 4.42], [2.25, 4.95, 5.03], [4.64, 6.79, 4.54], [4.81, 1.82, 8.0], [7.13, 4.45, 2.51], [5.57, 7.2, 0.55], [8.26, 6.34, 7.85], [2.62, 3.06, 4.63], [3.04, 2.08, 3.25]]}}, "density": {"method": "It's an input.", "g_per_cm3": 2.33}, "pressure": {"method": "The static pressure at that density, in r²SCAN+rVV10 by our DFT code.", "known_error": "It was within 1.5 GPa of VASP's in 19 films. It depends on the quench, and isn't a prediction of a deposited film's stress.", "gpa": 8.9}, "thermal_conductivity": {"method": "Calculated by the harmonic theory of Allen and Feldman, in r²SCAN+rVV10 without spin, by our plane-wave PAW DFT code. That relaxed the cell's atoms again at its volume, to 0.003 eV/Å, and found its force constants by perturbation theory, at 500 eV and the k-point (¼, ¼, ¼). They were interpolated to 4×4×4 wavevectors. The long-ranged forces of the Born charges are left out in this cell, where the filled and empty levels at that k-point, which may be a defect's, lie within 0.5 eV, and the levels there are smeared by 0.05 eV. A mode's diffusivity sums its couplings to the others by the heat flux, and we gave that sum's delta function a Gaussian's standard deviation of 2.7 meV, which is four spacings of the lower half of the modes. The modes have Bose–Einstein statistics, and the structure is frozen at every temperature. Anharmonicity, the long free paths of sound waves, any electrons' heat and a film's interfaces are left out.", "known_error": "It failed its check, and can read far too low. For 17 films of silicon nitride, silicon and carbon at room temperature, it gave a median 0.7 of the measured value, and 0.4 to 1.0 for eight in ten. It told them apart no better than one constant does. Hydrogenated silicon came out at a third of the measured value, and a bulk diamond-like carbon at under a tenth. Three carbon films read 0.8 to 1.5 at room temperature, and 0.4 to 0.9 at 100 K.", "cautions": ["Some of these results are doubtful; see the notes after them."], "at_300_k_w_per_m_k": 1.52, "along_x_y_and_z_at_300_k_w_per_m_k": [1.24, 2.06, 1.27], "by_temperature_w_per_m_k": {"100 K": 0.398, "150 K": 0.715, "200 K": 1.02, "250 K": 1.29, "300 K": 1.52, "400 K": 1.87, "500 K": 2.11, "600 K": 2.27}, "notes_on_the_results": {"cautions": ["In this cell, halving or doubling the Gaussian changes the value at 100 K by 23%."]}}, "run_times": ["r²SCAN+rVV10 relaxation, perturbation theory and Allen–Feldman sums in our DFT code (118 atoms): 420 s on 16 vCPUs (AMD EPYC)."]}